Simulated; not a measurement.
{"formula": "WSe2", "space_group": "P6_3/mmc", "property": "point defect", "of": {"defect": "interstitial C"}, "method": {"name": "HSE06 supercell at one k-point, with the atoms relaxed from where r²SCAN+rVV10 left them after a search in PBEsol, and corrected for its size, with r²SCAN+rVV10's changes of energy in a larger supercell of 114 atoms", "program": "VASP 6.6.1, with our DFT code for the band gap and the permittivities, and pydefect 0.10.1 for the correction", "known_error": "This sort of defect wasn't checked systematically, but donors' levels deeper than 0.1 eV were 0.3 eV from measured ones on average, and anion vacancies' 0.5 eV; those tests had no larger supercell and no relaxation in the hybrid. This method failed a later check on impurities of many sorts, though it would have passed without the cases in Ge. It missed 11 of 52 measured levels, and we allowed at most a fifth. With each missed one put at a band edge, it was off by 17% of the gap on average, and a guess of mid-gap by 24%. That leaves out 54 more, which it hadn't settled or hadn't been run for. Of the 33 in hosts other than Ge it missed 2, and was off by 9%, against that guess's 24%."}, "notes": ["Charges from +4 to −2 were calculated, in a supercell of 54 atoms whose images lie 9.9 Å apart. There, at one mean-value k-point, away from Γ, VASP relaxed 30 defect structures with PBEsol, and then, with r²SCAN+rVV10, the best at each charge that the defect held. A relaxation stops, often at its first step in the second functional, once it is predicted to gain under 4 meV more in the first or 8 meV in the second, and that gain is counted. One that runs out of steps may have up to 50 meV left. The size correction (after Kumagai and Oba) uses a static permittivity of 6.4 to 14.6 by axis.", "Each charge's spin was chosen at a k-point that splits degenerate levels, and in PBEsol unless another came close there, so a higher one may be the true one. Only its likeliest places were calculated, so a lower one may have been missed. Only the nearest neighbours are listed, so longer bonds may be left out.", "The remaining notes are on the crystal's structure and ground state.", "The gap in r²SCAN+rVV10 is typically 20 to 30% too narrow, by our tests."], "caution": "Some of these results are doubtful; see the notes after them.", "values": {"host_band_gap_eV": 1.52, "stable_charges": [0, -1, -2], "transition_levels": [{"charges": "0/-1", "above_valence_band_eV": 0.87, "below_conduction_band_eV": 0.65}, {"charges": "-1/-2", "above_valence_band_eV": 1.24, "below_conduction_band_eV": 0.28}], "capture_of_a_carrier": {"charge_before": -1, "captures": "hole", "zero_phonon_line_eV": 0.87, "relaxation_energy_eV": 0.58, "mean_phonon_energy_meV": 18, "huang_rhys_factor": 32.1, "classical_barrier_to_nonradiative_capture_eV": 0.04, "emission_peak_if_radiative_eV": null, "emission_width_at_300_K_eV": null}}, "structure": {"cell": {"a": 3.3, "c": 13.149}, "sites": [["W", "2c", "1/3", "2/3", 0.25], ["Se", "4f", "1/3", "2/3", 0.6233]], "relaxed_in": "r²SCAN+rVV10", "starting_structure": "a measured one from the Crystallography Open Database"}, "ground_state": {"method": "r²SCAN+rVV10", "program": "our DFT code", "energy_above_hull_meV_per_atom": 0, "magnetic_order": "none"}, "notes_on_the_results": {"notes": ["VASP then relaxed the perfect cell and five of the defect's structures in HSE06, on the same lattice but without dispersion forces. The perfect cell's atoms moved by up to 0.02 Å, which gained 0.13 eV, and the defect's structures were given the same moves beforehand. The valence-band top is the perfect cell's highest level, moved by r²SCAN's step from its k-point to the true top. The gap of 1.52 eV is HSE06's by our DFT code on r²SCAN's structure, plus the 0.02 eV by which relaxing widened it at the cell's k-point. These values leave out spin–orbit coupling, which narrows the ground state's gap by 0.08 eV.", "With r²SCAN+rVV10, VASP also relaxed the states that are stable or nearly so in a larger supercell, of 114 atoms whose images lie 14.4 Å apart, and corrected them likewise. That changed their energies by +0.05 eV at +1, −0.01 eV at 0, −0.06 eV at −1 and −0.01 eV at −2. HSE06 wasn't run in that cell, and its energies at those charges are given the same changes.", "As the Fermi level rises through the gap, the defect's charge goes from 0 to −1, then −2. (0/−1) lies 0.87 eV above the valence-band top and 0.65 eV below the conduction-band bottom. (−1/−2) lies 1.24 eV above the valence-band top and 0.28 eV below the conduction-band bottom. No positive state was found to be stable in the gap (though the crossing (+1/0) lies only 0.14 eV inside the valence band).", "Counting from the valence-band top, the study from r²SCAN+rVV10's energies, in HSE06's gap of 1.50 eV on r²SCAN's structure, has (0/−1) at 0.74 eV; (−1/−2) at 1.10 eV.", "At a charge of 0, it has 1 Se at 1.81 Å and 3 W at 2.06 to 2.20 Å, and one Se atom has moved 1.0 Å away from it. At a charge of −1, with one unpaired electron and 69% of the atoms' spin on one Se and one W, it has 1 Se at 1.83 Å and 3 W at 2.10 to 2.14 Å, and one Se atom has moved 1.0 Å away from it. At a charge of −2, it has 1 Se at 1.86 Å and 3 W at 2.12 Å, and one Se atom has moved 1.0 Å away from it.", "At a charge of +2 it can rearrange, but the best such structure that was found misses being stable by 0.64 eV where it comes nearest: it has 3 W at 1.95 to 2.13 Å.", "The defect's own relaxation in HSE06 gained 0.01 eV at +2, 0.01 eV at +1, 0.01 eV at 0, 0.01 eV at −1 and 0.01 eV at −2.", "At a charge of −1 the defect can capture a hole from the valence-band top, which frees 0.87 eV. The atoms then move, by 8.8 amu^½ Å in mass-weighted distance, and give 0.58 eV to phonons, so the emission peaks at 0.29 eV. By the forces that set off that motion, the phonons' mean energy is 18 meV, and so the Huang–Rhys factor is 32. That makes the band 0.24 eV wide at half its height in the cold, and 0.42 eV at 300 K. The two states' parabolas cross 0.04 eV up, which is the classical barrier to capture without light. Any error in HSE06's gap passes into these energies. Stiff modes rule the phonons' mean energy, so the Huang–Rhys factor is a lower bound. By these energies so much of what the capture frees goes to phonons that it would hardly give light, so its peak and width are only for information. In our one test, HSE06 put the emission of C in GaN 0.6 eV too low.", "That near the conduction-band bottom, and at so high a charge, (−1/−2) may not lie in the gap at all, given the error of the correction for the cell's size.", "The functionals r²SCAN+rVV10 and HSE06 agree that this defect can turn negative (an acceptor level), and that it is stable at a charge of 0, −1 and −2. A level counts here however deep it is, and needn't dope the crystal. Of the levels that can be compared, (−1/−2) differs most: r²SCAN+rVV10 and HSE06 put it 73% and 82% of the way up their gaps, and differ by 9% of the gap. These results aren't independent: the hybrid starts from r²SCAN+rVV10's structures and spins and tries no other charge, and r²SCAN+rVV10 takes HSE06's band edges. The defect wasn't calculated in DD-RSH-CAM.", "Across a series of dopants between the atoms in this crystal, r²SCAN+rVV10, HSE06 and DD-RSH-CAM mostly agree on the trend of the levels that all three give as values. Among 8 dopants, 18 pairs of those levels have the same charges and lie at least 5% of the gap apart in some functional, and all three put 17 of these pairs in the same order. That leaves out any level that one of them doesn't settle, on which they may agree less. On whether a dopant can turn positive, negative, both or neither anywhere in the gap, they agree for 10 of the 11 whose stable charges all three give."]}, "run_times": {"this_property": ["Our DFT code, r²SCAN single point, 2 runs (6 atoms): 4 s (363 k-points) and 6 s (98 k-points) on 4 vCPUs.", "Our DFT code, r²SCAN single point with band energies, 3 runs (6 atoms): from 4 s (98 k-points, bands at 27 k-points) to 15 s (243 k-points, bands at 4 k-points) on 4 vCPUs, summing to 28 s.", "Our DFT code, HSE06 single point with band energies (6 atoms, 128 k-points, bands at 3 k-points): 21 s on 16 vCPUs (AMD EPYC).", "Our DFT code, r²SCAN DFPT Γ-point phonons, permittivity and Born charges with their ground state (6 atoms, 128 k-points, further k-points of its own for the field's response): 44 s on 4 vCPUs (AMD EPYC 9R45).", "pydefect, finite-size charge corrections, 36 runs: 2 to 3 s each on 4 vCPUs, summing to 93 s.", "Its runs, timed or not, include those on the perfect crystal, and the semilocal search for the defect's structures."]}}